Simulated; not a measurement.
{"reaction": "[VOCl₂(H₂O)₃] + e⁻ ⇌ [VCl₂(OH)₂(H₂O)₂]⁻", "what": "Reduction of V(IV) with 2 × chloride, at a net charge of 0, to V(III), with no proton", "ligand": {"name": "chloride", "as_a_neutral_molecule": "HCl", "SMILES_without_its_movable_protons,_and_with_its_donors_numbered": "[Cl-:1]"}, "about": "An equilibrium in water at 25 °C and infinite dilution, of the sort that decides what wet etches, cleans and polishes dissolve and keep in solution. A complex here has one central atom, and is given in its lowest form found, with whatever number of bound waters that has. Ions and ligands are crossed to fill series, so many of these species would really precipitate, polymerise or react further, or form too slowly to be seen, and none of that is considered.", "series": ["Reduction of M(IV) with 2 × chloride, at a net charge of 0, to M(III), with no proton", "Reduction of V(IV) with 2 × L, at a net charge of 0, to V(III), with no proton", "Reduction of V(IV) with n × chloride, at a net charge of +2 − n, to V(III), with no proton", "Reduction of V(IV) with 2 × chloride, at a net charge of q, to V(III), with no proton"], "method": {"solvent": "There are two models of the water, both inside a continuum. The fuller one gives each solute 12 explicit outer waters, beyond any that are bound to its centre. The other has no outer waters. The continuum has no hydrogen bonds, and hydrates small or highly charged ions too weakly, so without outer waters a reaction that neutralises charge is often too favourable by many powers of ten.", "structures": "The learned potential OrbMol-v2, with a cheap continuum and corrections from DFT, searched the number of bound waters, the donors, the protons' places, the shape and the conformation. The lowest forms were then relaxed in B3LYP-D4 by PySCF, in C-PCM water with SMD's radii, with def2-SVP on H to F, def2-TZVP on heavier atoms (less the main groups' f functions), and diffuse functions on N, chalcogens and halogens. They were ranked by their free energy in ωB97M-V, the main method, less 8 kJ/mol for each bound water, which is our estimate of its gain from outer waters. The lowest was given outer waters, as were any close second and any likely form with one or two more bound waters, which may last only among outer ones. The lowest of those was then taken, by that method and the potential's vibrations, or by DFT's own where those were in doubt. It's used in every method. The model with no outer waters uses the form from which that cluster was begun, which needn't be its own lowest. Except under its clusters, a species is described below as it is with no outer waters.", "outer_waters": "The learned potential searched about 250 arrangements of the outer waters on that form, and B3LYP-D4 relaxed the whole of the likeliest cluster in which the solute keeps its protons and ligands. Its vibrations are from one-sided differences of DFT's forces, less the potential's estimate of their anharmonic error. A solute X has the chemical potential of X(H₂O)₁₂, less that of (H₂O)₁₂ at a twelfth of the liquid's concentration. One minimum so stands for the liquid's many arrangements. Bound waters may come off as it relaxes, which leaves more than 12 outer ones, and those further ones are subtracted at water's own chemical potential. The solute's conformation isn't searched again among the waters, so it may keep an inner hydrogen bond that they would really open. A free ligand, or an ion with only water's ligands, usually has the mean of two or three independent searches. Any CCSD(T) value with outer waters is ωB97M-V's, plus what CCSD(T) changes in the reaction without them, in which each proton is for this counted as H₃O⁺ less H₂O. There is none if a species has another form among the waters.", "free_energies": "All methods share the terms for nuclear motion: a rigid rotor with B3LYP-D4's unscaled harmonic vibrations, from differences of its forces, with Grimme's free-rotor entropy for modes under about 100 cm⁻¹. Small imaginary wavenumbers, which waters' nearly free turns often give, count as real. The terms include the spin's multiplicity and the symmetry number, which for a complex and its clusters is that of its donors on the nearest ideal polyhedron, halved if it's chiral and its ligand isn't. A linear complex has the whole molecule's, if that is larger. Other forms, conformers and orbital degeneracy aren't counted. Solutes are at 1 mol/L, and water is the pure liquid.", "stand_ins": "So it searched again, with a closed-shell element standing in for the centre, for the forms and outer waters of [VCl₂(OH)₂(H₂O)₂]⁻. DFT relaxed both results with the real element, and the second was taken if it was clearly lower or a new form.", "energies": "Final energies are single points by PySCF, in the def2-TZVPD basis with density fitting, in SMD's continuum of water at 25 °C, with SMD18's radii for Br and I and at least 2 Å for each metal. Elements past Kr have def2's scalar-relativistic core potentials, and there is no other relativity, no spin–orbit coupling and no counterpoise correction. The second continuum is C-PCM, with 1.2 times the van der Waals radii (1.32 Å for H, and at least 2.4 Å for metals) and no surface tensions. The values in a vacuum are on the same structures. There most ions with two or more negative charges don't bind their last electrons, which only the basis holds in. Open shells are unrestricted. Several fillings of the centre's open shell were tried where its levels lie close.", "water": "With outer waters, a water molecule's chemical potential is the step from (H₂O)₁₂ to (H₂O)₁₃, by the means of about 16 searches of each. Without them, it's that of one molecule in the continuum, at 55.34 mol/L.", "protons": "With outer waters, the proton's chemical potential is calculated, as the step from (H₂O)₁₂ to H⁺(H₂O)₁₂. Without them it isn't calculated: its hydration free energy is −1112.5 kJ/mol, which Tissandier and colleagues derived from measurements (as given by Kelly, Cramer and Truhlar, J. Phys. Chem. B 111, 408).", "electrons": "The electron is at the standard hydrogen electrode, with H₂ gas at 1 bar calculated in the same method.", "properties": "Charges, spins and Wiberg's bond orders are of ωB97M-V's orbitals in SMD, in intrinsic atomic orbitals that are built on the free atoms' Hartree–Fock orbitals. The frontier levels are that calculation's too, where the lowest empty one is often a diffuse state, and the dipole is about the centre of mass.", "tests": "Of 464 species that were searched again with twice the starts, 13 came out over 14 kJ/mol lower with outer waters, which is 2.5 powers of ten in a constant, and 13 as much higher. The largest fall was 25 kJ/mol. Of 925 searches of outer waters on ions that had several, 1 ended over 25 kJ/mol above their middle one, or the lower of two. Such a stray is left out, but wouldn't be noticed in a complex with a ligand, which nearly always has only one. In 189 reactions with no outer waters, ωB97M-V/def2-QZVPPD was 2.9 kJ/mol from the main method on average (4.2% of their free energies' mean size). In 189 reactions with no outer waters, ωB97M-V by Psi4 was 0.9 kJ/mol from the main method on average (1.3% of their free energies' mean size).", "runs": "The runs below include those on rival forms, whose warnings needn't apply to the forms that are used."}, "results": [{"model": "with 12 outer waters", "equation": "[VOCl₂(H₂O)₃] + e⁻ ⇌ [VCl₂(OH)₂(H₂O)₂]⁻", "known_error": "Against 76 potentials that were measured, or follow from measured constants, ωB97M-V's values with 12 outer waters were 0.20 V off on average (34% of their mean size), with a mean error of +0.12. The other methods' average misses were: PBE0-D3(BJ) 0.19, r²SCAN-D4 0.31, CCSD(T) 0.08 (on 12). Between like-charged cases that differ only in the ion or the ligand, the 104 changes were off by 35% of their measured mean size, and 96% of the 83 of 0.2 V or more had the right sign. Within one oxidation state, the 46 changes were off by 14% of their measured mean size, and 100% of the 35 of 0.2 V or more had the right sign. The check of ωB97M-V, whose marks were 0.3 V, 50% and 85%, was passed. For the 5 with this case's charges, the mean error was +0.05, with a standard deviation of 0.33. For the 3 with this ion, the mean error was +0.43. For the 6 with this ligand, the mean error was +0.02, with a standard deviation of 0.19.", "scatter": "Independent searches of one solute's outer waters scatter by about 6 kJ/mol, which here is a standard deviation of about 0.08 in the value.", "standard potential against the hydrogen electrode, in V": {"ωB97M-V": 0.32, "PBE0-D3(BJ)": 0.29, "r²SCAN-D4": -0.11}, "agreement": "The 3 methods differ in sign, and span 0.43, or 134% of ωB97M-V's value. They share the structures and the model of the water, whose errors aren't in that spread."}, {"model": "with no outer waters", "equation": "[VOCl₂(H₂O)₃] + e⁻ ⇌ [VCl₂(OH)₂(H₂O)₂]⁻", "known_error": "Against 76 potentials that were measured, or follow from measured constants, ωB97M-V's values with no outer waters were 0.47 V off on average (83% of their mean size), with a mean error of +0.43. The other methods' average misses were: PBE0-D3(BJ) 0.36, r²SCAN-D4 0.27, LC-ωPBE-D3(BJ) 0.44, CCSD(T) 0.29 (on 12). Between like-charged cases that differ only in the ion or the ligand, the 104 changes were off by 29% of their measured mean size, and 99% of the 83 of 0.2 V or more had the right sign. Within one oxidation state, the 46 changes were off by 18% of their measured mean size, and 100% of the 35 of 0.2 V or more had the right sign. The check of ωB97M-V, whose marks were 0.3 V, 50% and 85%, was missed. For the 5 with this case's charges, the mean error was +0.32, with a standard deviation of 0.23. For the 3 with this ion, the mean error was +0.51. For the 6 with this ligand, the mean error was +0.51, with a standard deviation of 0.38.", "standard potential against the hydrogen electrode, in V": {"ωB97M-V": 0.23, "PBE0-D3(BJ)": -0.04, "r²SCAN-D4": -0.38, "LC-ωPBE-D3(BJ)": 0.02}, "agreement": "The 4 methods differ in sign, and span 0.61, or 265% of ωB97M-V's value. They share the structures and the model of the water, whose errors aren't in that spread.", "in_another_continuum": {"ωB97M-V in C-PCM": 0.24}}], "free_energy's_parts_kJ_per_mol, with H₂ as the reductant": {"ωB97M-V energy in a vacuum": 1299.8, "ωB97M-V SMD solvation": -186.5, "the protons' cited hydration": -1112.5, "B3LYP-D4 nuclear motion, with spin and symmetry": -22.4, "total with no outer waters": -21.7, "ωB97M-V change to the model with outer waters": -8.8, "total with 12 outer waters": -30.5}, "species": [{"species": "[VOCl₂(H₂O)₃]", "spin": "doublet", "spins_tried": ["doublet"], "ωB97M-V_⟨S²⟩": 0.768, "coordination_number": 6, "shape": "distorted octahedral", "opposite_each_other": ["Cl and Cl", "H₂O and H₂O", "H₂O and O"], "bonds_to_the_centre": [{"donor": "Cl", "B3LYP-D4_lengths_Å": [2.364, 2.365], "ωB97M-V_bond_orders": [0.53, 0.52]}, {"donor": "O", "B3LYP-D4_lengths_Å": [1.583], "ωB97M-V_bond_orders": [2.11]}, {"donor": "H₂O", "B3LYP-D4_lengths_Å": [2.078, 2.08, 2.344], "ωB97M-V_bond_orders": [0.32, 0.32, 0.14]}], "ωB97M-V_charges_e": {"V": 1.27, "Cl, on average": -0.62, "H₂O, on average": 0.15, "O": -0.49}, "ωB97M-V_spin_on_the_centre": 1.14, "most_positive_proton": {"on": "O", "ωB97M-V_charge_e": 0.44, "B3LYP-D4_bond_length_Å": 0.973}, "ωB97M-V_levels_eV": {"highest filled": -9.674, "lowest empty": 0.223}, "ωB97M-V_dipole_D": 9.66, "ωB97M-V_SMD_solvation_energy_kJ_per_mol": -129.5, "B3LYP-D4_zero_point_energy_kJ_per_mol": 208.3, "symmetry_number": 2, "searched": {"relaxations by the learned potential": 132, "constitutions ranked by DFT": 11, "forms that DFT began to relax": 6}, "other_forms": [{"form": "[VOCl₂(H₂O)₂]", "spin": "doublet", "shape": "square pyramidal", "donors": {"Cl": 2, "H₂O": 2, "O": 1}, "free_energy_above_it_with_no_outer_waters_kJ_per_mol": {"ωB97M-V": 2.2, "PBE0-D3(BJ)": -3.8, "r²SCAN-D4": 0.6, "LC-ωPBE-D3(BJ)": -1.7}}], "B3LYP-D4_harmonic_wavenumbers_cm⁻¹": "87 90 94 119 132 152 155 171 175 197 214 246 256 266 321 352 363 382 444 454 519 622 660 1032 1559 1567 1572 3724 3725 3750 3798 3798 3832", "B3LYP-D4_atoms_Å": "V 0.000 0.000 0.000; Cl -1.123 1.902 -0.846; Cl 0.422 -2.266 0.527; O 0.740 -0.356 -1.911; O -1.201 0.112 1.692; O -1.928 -1.002 -0.881; O 1.296 0.679 0.603; H -1.991 0.676 1.628; H -2.343 -0.529 -1.620; H -1.494 -0.733 2.076; H -1.829 -1.921 -1.175; H 0.304 0.107 -2.647; H 0.831 -1.285 -2.183", "its_clusters_with_outer_waters": [{"hydrogen_bonds_given_to_the_outer_waters": 6, "hydrogen_bonds_taken_from_them": 4, "ωB97M-V_charge_on_them_e": 0.3, "B3LYP-D4_bonds_to_the_centre_Å": {"Cl": [2.404, 2.423], "O": [1.587], "H₂O": [2.02, 2.076, 2.327]}, "ωB97M-V_chemical_potential_less_that_with_no_outer_waters_kJ_per_mol": -10.7}], "the_first_cluster's_B3LYP-D4_atoms_Å": "V 0.000 0.000 0.000; Cl -0.483 2.354 0.026; Cl 0.023 -2.410 -0.249; O 0.281 0.174 -2.050; O -0.905 -0.239 1.790; O -2.207 -0.097 -0.730; O 1.517 0.125 0.449; H -1.435 0.508 2.208; H -2.307 0.366 -1.589; H -1.409 -1.079 2.012; H -2.725 -0.938 -0.817; H -0.323 0.840 -2.454; H 0.090 -0.660 -2.578; O -3.386 3.698 -0.647; H -2.477 3.337 -0.618; H -3.600 3.763 -1.590; O -2.564 -4.112 0.401; H -2.574 -5.081 0.363; H -1.687 -3.836 0.066; O -4.929 -1.607 3.123; H -5.309 -1.335 2.250; H -5.500 -2.316 3.455; O -0.376 -2.012 -3.419; H -1.359 -1.934 -3.518; H -0.261 -2.625 -2.671; O -2.317 -2.347 2.569; H -2.426 -3.050 1.895; H -3.239 -2.080 2.793; O -3.928 -2.176 -1.007; H -3.588 -2.954 -0.512; H -4.646 -1.780 -0.461; O -3.113 -1.783 -3.632; H -3.472 -1.926 -2.726; H -3.326 -0.860 -3.838; O -4.071 1.353 0.687; H -3.361 0.842 0.225; H -4.071 2.215 0.216; O -1.944 1.465 -3.024; H -2.172 2.400 -2.904; H -2.214 1.246 -3.930; O -2.455 1.577 2.916; H -2.930 1.129 3.655; H -3.110 1.603 2.179; O -3.912 0.263 4.872; H -4.324 -0.424 4.297; H -3.355 -0.231 5.493; O -5.704 -0.796 0.635; H -6.637 -0.649 0.420; H -5.267 0.094 0.607"}, {"species": "[VCl₂(OH)₂(H₂O)₂]⁻", "spin": "triplet", "spins_tried": ["triplet"], "ωB97M-V_⟨S²⟩": 2.01, "coordination_number": 6, "shape": "octahedral", "opposite_each_other": ["Cl and Cl", "H₂O and OH", "H₂O and OH"], "bonds_to_the_centre": [{"donor": "Cl", "B3LYP-D4_lengths_Å": [2.456, 2.46], "ωB97M-V_bond_orders": [0.41, 0.4]}, {"donor": "OH", "B3LYP-D4_lengths_Å": [1.882, 1.884], "ωB97M-V_bond_orders": [0.75, 0.74]}, {"donor": "H₂O", "B3LYP-D4_lengths_Å": [2.193, 2.213], "ωB97M-V_bond_orders": [0.23, 0.22]}], "ωB97M-V_charges_e": {"V": 1.3, "Cl, on average": -0.72, "H₂O, on average": 0.12, "OH, on average": -0.55}, "ωB97M-V_spin_on_the_centre": 1.99, "most_positive_proton": {"on": "O", "ωB97M-V_charge_e": 0.428, "B3LYP-D4_bond_length_Å": 0.971}, "ωB97M-V_levels_eV": {"highest filled": -8.593, "lowest empty": 0.621}, "ωB97M-V_dipole_D": 10.23, "ωB97M-V_SMD_solvation_energy_kJ_per_mol": -316.0, "B3LYP-D4_zero_point_energy_kJ_per_mol": 202.5, "symmetry_number": 2, "searched": {"relaxations by the learned potential": 264, "constitutions ranked by DFT": 14, "forms that DFT began to relax": 12}, "other_forms": [{"form": "[VCl₂(OH)₂(H₂O)]⁻", "spin": "triplet", "shape": "trigonal bipyramidal", "donors": {"Cl": 2, "OH": 2, "H₂O": 1}, "free_energy_above_it_with_no_outer_waters_kJ_per_mol": {"ωB97M-V": -5.9, "PBE0-D3(BJ)": -12.9, "r²SCAN-D4": -8.8, "LC-ωPBE-D3(BJ)": -10.4}}, {"form": "[VCl₂(OH)₂]⁻", "spin": "triplet", "shape": "tetrahedral", "donors": {"Cl": 2, "OH": 2}, "free_energy_above_it_with_no_outer_waters_kJ_per_mol": {"ωB97M-V": 13.3, "PBE0-D3(BJ)": 1.2, "r²SCAN-D4": 12.6, "LC-ωPBE-D3(BJ)": 5.9}}], "B3LYP-D4_harmonic_wavenumbers_cm⁻¹": "85 94 106 108 149 156 179 183 195 212 217 228 256 277 316 337 376 440 450 540 562 582 587 717 730 1564 1566 3740 3741 3768 3771 3817 3818", "B3LYP-D4_atoms_Å": "V 0.000 0.000 0.000; Cl -0.481 2.405 0.138; Cl 0.842 -2.310 0.075; O 0.806 0.159 2.055; O -1.667 -0.496 0.722; O -0.319 -0.042 -1.854; O 2.073 0.609 -0.377; H 0.278 0.736 2.631; H -1.734 -1.457 0.835; H -0.642 0.811 -2.183; H 2.743 0.008 -0.011; H 0.833 -0.703 2.502; H 2.292 1.491 -0.034", "forms_compared_with_outer_waters": {"about": "Each is from its own search, and as DFT left it. Their free energies are by ωB97M-V and the learned potential's vibrations, and are unsure by about 10 kJ/mol. ", "forms": [{"form": "[VCl₂(OH)₂(H₂O)₂]⁻", "spin": "triplet", "shape": "octahedral", "donors": {"Cl": 2, "H₂O": 2, "OH": 2}, "free_energy_kJ_per_mol": 0}, {"form": "[VCl₂(OH)₂(H₂O)]⁻", "spin": "triplet", "shape": "trigonal bipyramidal", "donors": {"Cl": 2, "OH": 2, "H₂O": 1}, "free_energy_kJ_per_mol": 13}]}, "its_clusters_with_outer_waters": [{"hydrogen_bonds_given_to_the_outer_waters": 5, "hydrogen_bonds_taken_from_them": 10, "ωB97M-V_charge_on_them_e": -0.21, "B3LYP-D4_bonds_to_the_centre_Å": {"Cl": [2.484, 2.492], "OH": [1.896, 1.906], "H₂O": [2.142, 2.143]}, "ωB97M-V_chemical_potential_less_that_with_no_outer_waters_kJ_per_mol": -26.5}], "the_first_cluster's_B3LYP-D4_atoms_Å": "V 0.000 0.000 0.000; Cl -0.316 2.447 0.347; Cl 0.462 -2.423 -0.292; O 0.963 -0.059 1.913; O -1.648 -0.395 0.852; O -0.599 0.085 -1.808; O 2.001 0.446 -0.620; H 0.518 0.509 2.595; H -1.841 -1.345 0.850; H -0.691 0.982 -2.176; H 2.665 -0.287 -0.488; H 1.107 -0.959 2.316; H 2.402 1.265 -0.223; O 2.187 1.868 4.981; H 2.182 1.221 5.702; H 1.286 1.817 4.589; O -0.010 2.848 -2.898; H 0.796 2.320 -3.104; H 0.015 2.964 -1.930; O 3.586 -1.694 -0.288; H 3.881 -1.720 0.652; H 2.783 -2.250 -0.309; O 4.217 -1.637 2.414; H 5.059 -1.919 2.803; H 4.112 -0.679 2.631; O 2.197 1.146 -3.352; H 1.744 0.356 -3.721; H 2.228 0.934 -2.394; O -2.603 0.600 3.128; H -2.277 0.205 2.265; H -2.824 -0.160 3.687; O 3.424 0.986 2.655; H 2.593 0.607 2.285; H 3.133 1.308 3.541; O 1.593 -2.532 2.742; H 1.337 -2.882 1.868; H 2.563 -2.373 2.678; O 2.938 2.718 0.525; H 2.022 3.015 0.678; H 3.207 2.289 1.369; O -0.209 1.762 3.550; H -1.121 1.366 3.554; H -0.227 2.387 2.802; O -2.872 -1.290 -2.356; H -2.706 -1.691 -3.222; H -2.039 -0.791 -2.151; O 0.633 -1.165 -3.825; H 1.107 -1.934 -3.475; H 0.153 -0.783 -3.038"}], "run_times": ["a search by a learned potential (OrbMol-v2, with a cheap continuum), with single points and forces by B3LYP-D4 in C-PCM water in PySCF, 2 runs (13 to 16 atoms): 275 to 308 s each on 8 vCPUs (AMD EPYC, Intel Xeon).", "relaxation of the likeliest forms by B3LYP-D4 in C-PCM water, in PySCF, 3 runs (13 to 16 atoms): 464 to 496 s each on 8 vCPUs (AMD EPYC, Intel Xeon).", "a search by a learned potential (OrbMol-v2, with a cheap continuum), with single points by B3LYP-D4 in C-PCM water in PySCF (3 atoms): 18 s on 8 vCPUs (AMD EPYC).", "relaxation of the likeliest forms by B3LYP-D4 in C-PCM water, in PySCF (3 atoms): 17 s on 4 vCPUs (AMD EPYC).", "vibrations by B3LYP-D4 in C-PCM water, in PySCF, 3 runs (2 to 7 atoms): 5 to 146 s each on 4 vCPUs (AMD EPYC).", "def2-TZVPD single points in PySCF, in four functionals in SMD water, and in ωB97M-V also in C-PCM and a vacuum, 11 runs (2 to 13 atoms): 5 to 1,212 s each on 4 vCPUs (AMD EPYC, Intel Xeon).", "vibrations by B3LYP-D4 in C-PCM water, in PySCF, 4 runs (10 to 13 atoms): 157 to 272 s each on 16 vCPUs (AMD EPYC, Intel Xeon).", "a search of outer waters by a learned potential (OrbMol-v2, with a cheap continuum), 3 runs (46 to 49 atoms): 508 to 751 s each on 32 vCPUs (AMD EPYC, Intel Xeon).", "relaxation with outer waters by B3LYP-D4 in C-PCM water, in PySCF, 5 runs (46 to 49 atoms): 1,097 to 1,707 s each on 16 vCPUs (AMD EPYC, Intel Xeon).", "vibrations with outer waters by B3LYP-D4 in C-PCM water, in PySCF, 6 runs (49 atoms): 1,406 to 1,932 s each on 32 vCPUs (AMD EPYC, Intel Xeon).", "def2-TZVPD single points in PySCF, in three functionals in SMD water, 3 runs (46 to 49 atoms): 955 to 1,542 s each on 16 vCPUs (AMD EPYC).", "a search by a learned potential (OrbMol-v2, with a cheap continuum and a closed-shell stand-in for the centre), with single points and forces by B3LYP-D4 in C-PCM water in PySCF (13 atoms): 233 s on 8 vCPUs (AMD EPYC).", "a search of outer waters by a learned potential (OrbMol-v2, with a cheap continuum), with a closed-shell stand-in for the centre, 2 runs (46 to 49 atoms): 995 to 1,000 s each on 32 vCPUs (AMD EPYC).", "relaxation by B3LYP-D4 in C-PCM water, in PySCF (2 atoms): 17 s on 4 vCPUs (AMD EPYC)."]}